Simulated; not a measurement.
{"formula": "Ag2Cu2NpS4", "space_group": "C2/m", "property": "band gap", "method": {"name": "HSE06, without phonons or spin–orbit coupling", "program": "dft", "known_error": "We have no test on such magnets, and in our tests on four magnetic dioxides of actinides HSE06 missed the measured gap by 0.3 eV on average."}, "notes": ["Whether the gap is direct is judged in the zone of the magnetic cell, which is twice as large as the crystal's primitive cell and folds its bands.", "Spin–orbit coupling, which is left out, splits a partly filled f shell, and may change this gap markedly.", "The remaining notes are on the crystal's structure and ground state.", "A partly filled 5f shell has several states in r²SCAN, and a calculation can end in one that is up to 0.1 eV per atom above the lowest, with another gap and another ranking of the magnetic orders.", "The ground state's moments on neptunium are the spins alone, without the orbital moments that spin–orbit coupling brings. The real moments on neptunium, and their order, may be quite different, or they may vanish.", "r²SCAN puts the filled 5f levels of neptunium too high and the empty ones too low, so the real gap may be much wider than r²SCAN's.", "r²SCAN can choose the wrong magnetic order, or give one to a crystal that really has none."], "structure": {"cell": {"a": 13.877, "b": 3.89, "c": 7.484, "beta": 121.29}, "sites": [["Ag", "4i", 0.135, 0, 0.7302], ["Cu", "4i", 0.3186, 0, 0.6173], ["Np", "2a", 0, 0, 0], ["S", "4i", 0.2261, 0, 0.2503], ["S", "4i", 0.4902, 0, 0.2452]], "relaxed_in": "r²SCAN", "starting_structure": "a calculated one from the Alexandria database"}, "values": {"band_gap_eV": 1.33, "gap_type": "indirect", "least_direct_gap_eV": 1.49, "band_gap_with_spin_orbit_eV": null}, "ground_state": {"method": "r²SCAN", "program": "dft", "energy_above_hull_meV_per_atom": 28, "band_gap_eV": 0.5, "band_gap_with_spin_orbit_eV": 0.52, "magnetic_order": "antiferromagnetic"}, "notes_on_the_results": {"notes": ["HSE06 with spin–orbit coupling isn't set up here for magnets. The change that the coupling makes in r²SCAN would leave a gap of 1.35 eV, but what it does to this partly filled shell there needn't hold in HSE06."]}, "run_times": {"this_property": ["HSE06 single point with band energies, 2 runs (18 atoms, 3×3×3 k-mesh, bands at 8 k-points, spin-polarised): 16 to 31 min each on 16 vCPUs (Intel Xeon).", "PBEsol+U single point, 2 runs (18 atoms, 8 k-points, spin-polarised): 1.8 to 6.2 min each on 4 vCPUs (Intel Xeon).", "PBEsol+U search for the lowest filling of the orbitals (18 atoms, 8 k-points, spin-polarised, light settings): 7.3 min on 4 vCPUs (Intel Xeon).", "Together these used 14 vCPU-hours."]}}